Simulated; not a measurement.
{"formula": "Mn2RhS4", "space_group": "C2/m", "property": "magnetic ground state among collinear orders", "method": {"name": "r²SCAN", "program": "dft", "known_error": "On metals of V to Ni other than oxides and halides in our tests, it told rightly whether a magnet has a net moment or is an antiferromagnet in 82 of 96, made strong magnets' net moments 14% too large on average, and gave moments to 13 of 22 that have no magnetic order. Its competing phases and elements may have used any of our builds. Put on one zero, their energies agreed within 0.13 meV per atom in nine of ten, but about one magnetic run in fifty ended in another state."}, "notes": ["The moments are spins alone, and a site's is that within a sphere whose radius is about 0.4 of its atom's shortest bond.", "A label such as S1 counts that element's sites, in the structure's order.", "Plain r²SCAN's moments in the antiferromagnetic metals that we tested were about right where the measured ones are large, but 1 to 2 μB too high where those are about 2 μB or less. Plain r²SCAN also gives moments, small or large, to many metals that have no magnetic order.", "Without a U, r²SCAN can turn an insulating sulfide or selenide with moments into a metal, as r²SCAN did GaV₄S₈ in our tests, though most such metals had no gap in HSE06 either."], "caution": "Some of these results are doubtful; see the notes after them.", "values": {"magnetic_order": "antiferromagnetic", "kind_of_order_is_decided_in_this_method": true, "net_moment_μB_per_formula_unit": 0.0, "site_moments_μB": {"Mn": [3.76, -3.76], "S1": [0.03, -0.03], "S2": [0.07, -0.07]}, "list_of_orders": [{"order": "the ground state's order (spins opposed in all of the Mn–Mn pairs at 3.33 Å, none at 3.91 Å, none at 4.82 Å and all at 5.98 Å)", "energy_meV_per_magnetic_atom": -79}, {"order": "spins opposed in half of the Mn–Mn pairs at 3.33 Å, half at 3.91 Å, all at 4.82 Å and all at 5.98 Å", "energy_meV_per_magnetic_atom": -43}, {"order": "spins opposed in half of the Mn–Mn pairs at 3.33 Å, half at 3.91 Å, all at 4.82 Å and none at 5.98 Å", "energy_meV_per_magnetic_atom": -39}, {"order": "spins opposed in all of the Mn–Mn pairs at 3.33 Å, none at 3.91 Å, all at 4.82 Å and none at 5.98 Å", "energy_meV_per_magnetic_atom": -30}, {"order": "parallel spins", "energy_meV_per_magnetic_atom": 0}]}, "structure": {"cell": {"a": 11.984, "b": 3.579, "c": 6.051, "beta": 115.14}, "sites": [["Mn", "4i", 0.2707, 0, 0.3037], ["Rh", "2a", 0, 0, 0], ["S", "4i", 0.1117, 0, 0.4352], ["S", "4i", 0.3668, 0, 0.016]], "relaxed_in": "r²SCAN", "starting_structure": "a calculated one from the Alexandria database"}, "ground_state": {"method": "r²SCAN", "program": "dft", "energy_above_hull_meV_per_atom": 75}, "notes_on_the_results": {"notes": ["By their coarse meshes of k-points, the list's energies can be several meV off.", "Another structure of this formula, one built by analogy with a form of Ni₂RhS₄, in space group Imma, lies 45 meV per atom below the crystal.", "Spins are opposed in all of the Mn–Mn pairs at 3.18 Å and in none at 3.58 Å.", "This is the lowest state found from 12 collinear starts. The list's distances and energies, per Mn, are from rougher runs with fewer k-points, on the structure relaxed from parallel spins. With the two compared states relaxed and with the full k-points, this state lies 107 meV per Mn below parallel spins. The list leaves out further states, from −21 up."]}}